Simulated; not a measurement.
{"formula": "Ba3Zn2Bi4", "space_group": "C2/m", "property": "Bader charges", "method": {"name": "r²SCAN+rVV10, with Bader's analysis of the density", "program": "our DFT code", "known_error": "In our tests on over 100 crystals, our DFT code's and VASP's mean charges of an element differed by 0.01 e in the median, and by about 0.3 e at most, in perchlorates, where our DFT code's match a calculation with all the electrons."}, "notes": ["Sites are numbered by element in the order of the structure's list, and are given only where an element's atoms differ by 0.05 e or more.", "A Bader charge is not an oxidation state: in a salt it's usually smaller, and in an alloy it also counts how the atoms share the space.", "Our own script averages the atoms' charges, and gives any maximum of the density on a bond between two like atoms of a non-metal or metalloid to those atoms.", "Electrons between the atoms, as in an electride, count as an atom's unless the density has a maximum there.", "The values leave out spin–orbit coupling."], "values": {"mean_charges_e": {"Ba": 1.24, "Zn": 0.06, "Bi": -0.96}, "charges_of_unlike_sites_e": {"Bi1": -1.01, "Bi2": -0.91}, "mean_basin_volumes_Å3": {"Ba": 30.0, "Zn": 20.7, "Bi": 43.2}}, "structure": {"cell": {"a": 13.386, "b": 4.84, "c": 10.174, "beta": 112.61}, "sites": [["Ba", "2a", 0, 0, 0], ["Ba", "4i", 0.3769, 0, 0.3135], ["Zn", "4i", 0.3046, 0, 0.6479], ["Bi", "4i", 0.1031, 0, 0.3991], ["Bi", "4i", 0.2903, 0, 0.9158]], "relaxed_in": "r²SCAN+rVV10", "starting_structure": "a calculated one from the Alexandria database"}, "ground_state": {"method": "r²SCAN+rVV10", "program": "our DFT code", "energy_above_hull_meV_per_atom": 78, "magnetic_order": "none"}, "notes_on_the_results": {"notes": ["The remaining notes are on the crystal's structure and ground state.", "Another structure of this formula, one built by analogy with a form of Ba₃Zn₂As₄, in space group C2/m too but with its atoms arranged differently, lies 58 meV per atom below the crystal."]}, "run_times": {"this_property": ["Our DFT code, r²SCAN+rVV10 single point with Bader charges (9 atoms, 288 k-points): 25 s on 16 vCPUs (Intel Xeon)."]}}